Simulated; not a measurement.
{"formula": "Cu(O2)F2", "space_group": "C2/m", "property": "Bader charges", "method": {"name": "r²SCAN+rVV10, with Bader's analysis of the density", "program": "our DFT code", "known_error": "In our tests on over 100 crystals, our DFT code's and VASP's mean charges of an element differed by 0.01 e in the median, and by about 0.3 e at most, in perchlorates, where our DFT code's match a calculation with all the electrons."}, "notes": ["A Bader charge is not an oxidation state: in a salt it's usually smaller, and in an alloy it also counts how the atoms share the space.", "Our own script averages the atoms' charges, and gives any maximum of the density on a bond between two like atoms of a non-metal or metalloid to those atoms.", "The remaining notes are on the crystal's structure and ground state.", "A non-collinear magnetic order, of which none was calculated, may be lower.", "Without a U, the gap in r²SCAN+rVV10 of a compound with moments on an open d shell can be several times too narrow.", "r²SCAN+rVV10 can choose the wrong magnetic order, or give one to a crystal that really has none."], "caution": "The crystal's structure or ground state is in some doubt; see the notes after the results.", "values": {"mean_charges_e": {"Cu": 1.39, "O": 0.0, "F": -0.69}, "mean_basin_volumes_Å3": {"Cu": 9.7, "O": 14.2, "F": 13.5}}, "structure": {"cell": {"a": 6.14, "b": 2.887, "c": 7.361, "beta": 92.48}, "sites": [["Cu", "2a", 0, 0, 0], ["O", "4i", 0.0608, 0, 0.5664], ["F", "4i", 0.3577, 0, 0.8732]], "relaxed_in": "r²SCAN+rVV10", "starting_structure": "a calculated one from the Alexandria database"}, "ground_state": {"method": "r²SCAN+rVV10", "program": "our DFT code", "energy_above_hull_meV_per_atom": 54, "magnetic_order": "antiferromagnetic"}, "notes_on_the_results": {"notes": ["The remaining notes are on the crystal's structure and ground state.", "In its magnetic order, a distortion strains the crystal by up to 0.3% and shifts atoms by up to 0.02 Å, which is averaged out in the structure that is given."]}, "run_times": {"this_property": ["Our DFT code, r²SCAN+rVV10 single point with Bader charges (10 atoms, 324 k-points, spin-polarised): 50 s on 16 vCPUs (AMD EPYC)."]}}